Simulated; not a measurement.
{"formula": "BaBiO3", "space_group": "Pm-3m", "property": "phonon-limited electrical resistivity", "method": {"name": "An attempt at harmonic phonons and their coupling to the electrons by linear response in r²SCAN, without spin–orbit coupling", "program": "dft", "known_error": "In our tests, several metals that have been made had an imaginary phonon in PBEsol, and of the 48 that didn't, three had one in r²SCAN."}, "caution": "The crystal's structure or ground state is in some doubt; see the notes after the results.", "structure": {"cell": {"a": 4.369}, "sites": [["Ba", "1a", 0, 0, 0], ["Bi", "1b", 0.5, 0.5, 0.5], ["O", "3c", 0, 0.5, 0.5]], "relaxed_in": "r²SCAN", "starting_structure": "a calculated one from the Materials Project"}, "values": {"resistivity_300K_microohm_cm": null}, "ground_state": {"method": "r²SCAN", "program": "dft", "energy_above_hull_meV_per_atom": 27, "magnetic_order": "none"}, "notes_on_the_results": {"notes": ["No value is given. In r²SCAN it has an imaginary harmonic phonon, of 18.4i meV at q = (0.33, 0.33, 0.33) in the reciprocal axes of the cell that is given. The crystal may distort, or be held by its atoms' own motion, or the functional may be wrong. In that phonon, O has 100% of the atoms' mean square displacement. Of the mean square motion between O and its nearest neighbours (Bi), 94% is along the bonds and the rest across them. Spin–orbit coupling is left out, which may matter with Bi.", "The remaining notes are on the crystal's structure and ground state.", "The crystal lies 27 meV per atom above another structure of this formula, a measured one (COD 2100570) in space group C2/m.", "By the formula's charges, its Bi has a partly filled s shell, so in the real crystal those ions may split into two valences and open a gap. In our tests BaBiO₃, SrBiO₃ and BiO₂ were metals with one Bi site, but had gaps in lower forms with two."]}, "run_times": {"this_property": ["r²SCAN single point, 2 runs (5 atoms): 3 s (108 k-points) and 7 s (11×11×11 k-mesh) on 4 vCPUs (Intel Xeon 6975P-C).", "r²SCAN relaxation (5 atoms, 500 k-points, 4 steps): 3 s on 4 vCPUs (AMD EPYC 9R45).", "r²SCAN DFPT electron–phonon coupling with its ground state, Boltzmann resistivity and Eliashberg equations, stopped early after an imaginary phonon (5 atoms, 9×9×9 k-mesh, 3×3×3 q-mesh): 62 s on 16 vCPUs (AMD EPYC).", "Together these used 17 vCPU-minutes."]}}